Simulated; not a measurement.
{"formula": "Ti3Rh2Pt", "space_group": "Cmmm", "property": "surface energy and work function", "of": {"face": "(1 3 1)", "termination": "Ti3Rh2Pt, with Ti3Rh2Pt at 2.25 Å beneath it as cut"}, "method": {"name": "r²SCAN on a slab", "program": "dft", "known_error": "In our r²SCAN tests on four faces of Fe and Ni, work functions were 0.25 to 1.0 eV too low, and Fe's mean surface energy matched measurement; other magnets' are untested."}, "notes": ["The slab was started in the crystal's magnetic order, and no other was tried at the face.", "The surface stress is rough: in our test on one face of a metal, it went from 0.8 to 1.9 N/m with the mesh and the thickness.", "The moments are sizes, for each element's outermost atoms, however deep those lie. Each is within a sphere whose radius is about 0.4 of its atom's shortest bond, so a change in that bond at the face changes the value by that alone.", "The cut breaks 20.1 Ti–Rh (2.70 to 2.72 Å), 10.0 Ti–Pt (2.72 to 2.74 Å), 7.5 Ti–Ti (2.85 to 2.90 Å), 5.0 Rh–Pt (2.88 Å) and 2.5 Rh–Rh (2.89 Å) bonds per nm², for the two new faces together.", "The slab is bare and stoichiometric. A learned potential (PET-OMat) chose its cut and starting positions, from which r²SCAN relaxed it. A reconstruction may have been missed, and no other thickness was tried.", "The values leave out spin–orbit coupling."], "caution": "The crystal's structure or ground state is in some doubt; see the notes after the results.", "values": {"surface_energy_J_per_m2": 1.78, "work_function_eV": 4.25, "tensile_surface_stress_averaged_over_directions_N_per_m": 2.3, "outer_atoms_move_out_from_slab_middle_A": {"Ti": 0.04, "Rh": -0.22, "Pt": -0.15}, "moment_within_spheres_of_topmost_atoms_μB": {"Ti": 0.29}, "their_moment_within_spheres_in_the_crystal_μB": {"Ti": 0.44}}, "structure": {"cell": {"a": 4.081, "b": 12.215, "c": 3.601}, "sites": [["Ti", "2a", 0, 0, 0], ["Ti", "4i", 0, 0.3312, 0], ["Rh", "4j", 0, 0.166, 0.5], ["Pt", "2c", 0.5, 0, 0.5]], "relaxed_in": "r²SCAN", "starting_structure": "a calculated one from the Alexandria database", "slab": {"atoms": 60, "thickness_A": 11.3, "surface_cell": {"a": 8.65, "b": 9.66, "gamma": 107.3}}}, "ground_state": {"method": "r²SCAN", "program": "dft", "energy_above_hull_meV_per_atom": 28, "magnetic_order": "antiferromagnetic"}, "notes_on_the_results": {"notes": ["The remaining notes are on the crystal's structure and ground state.", "DFT often gives a metal weak moments that the real one lacks, so this one's may not be real."]}, "run_times": {"this_property": ["The learned potential PET-OMat, first guess at the structure, which DFT may not use (12 atoms): 13 s on 4 vCPUs (AMD EPYC).", "The learned potential PET-OMat, screening and relaxations of candidate slabs, 3 runs (at most 96 atoms): from 45 s (1 face) to 3.5 min (13 faces) on 16 vCPUs, summing to 5.0 min.", "r²SCAN relaxation in a fixed cell, 5 runs (spin-polarised, cell with vacuum): from 3.2 min (24 atoms, 45 k-points, 7 steps) to 14 min (36 atoms, 30 k-points, 11 steps) on 16 vCPUs (Intel Xeon), summing to 46 min.", "r²SCAN single point, 8 runs (spin-polarised): from 81 s (12 atoms, 1,232 k-points) to 11 min (36 atoms, 72 k-points, cell with vacuum) on 16 vCPUs (Intel Xeon), summing to 42 min.", "Together these used 25 vCPU-hours.", "These runs were for 5 cuts of its faces together."]}}